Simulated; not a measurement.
{"formula": "Ag2AuGa", "space_group": "Pnma", "property": "optical response and colour of a metal", "method": {"name": "r²SCAN", "program": "dft", "known_error": "In our tests on 21 metals, its reflectance near 633 nm missed the measured one by 4 percentage points in the median, but by 19 to 28 in copper, TiN and AuAl₂, and in an earlier test by 38 in VN."}, "notes": ["The spectrum is that of independent particles, without local fields or spin–orbit coupling. The free electrons' damping isn't calculated, but taken as 0.1 eV. The transitions between bands are smeared by 0.1 eV, and their lifetimes, which would smooth peaks and dips, are left out.", "A reflectance is a flat surface's at normal incidence, and the colour is that of its mirror reflection in daylight. They and ε are means over polarisations. The film is free-standing and has that mean ε, and the sunlight is AM1.5G. The sphere is far smaller than the wavelength, and a value for a range is a mean over photon energy.", "r²SCAN puts the filled d bands of Ag and Au too high, so any transitions from them begin too low, in a true metal by some tenths of an eV.", "The lowest plasmon is taken as the first energy at which ε₁ rises through zero with an ε₂ under 2, or under 5 if that zero is sharp."], "structure": {"cell": {"a": 5.839, "b": 9.399, "c": 5.143}, "sites": [["Ag", "8d", 0.1242, 0.0161, 0.2504], ["Au", "4c", 0.3634, 0.25, 0.0164], ["Ga", "4c", 0.4009, 0.25, 0.5207]], "relaxed_in": "r²SCAN", "starting_structure": "a calculated one from the Alexandria database"}, "values": {"unscreened_plasma_energy_of_free_electrons_eV": 5.9, "least_unscreened_plasma_energy_over_polarisations_eV": 5.39, "polarisation_of_plasmon_and_onset": "along a", "lowest_plasmon_eV": null, "interband_onset_eV": null, "reflectance_percent": {"450 nm": 70, "550 nm": 70, "633 nm": 71, "650 nm": 71}, "permittivity_at_633_nm": {"ε1": -14, "ε2": 14}, "interband_ε2": {"0.5 eV": 109, "0.75 eV": 80, "1 eV": 48, "1.25 eV": 24, "1.5 eV": 15, "2 eV": 13, "3 eV": 7.3, "5 eV": 4.2}, "plasmonic_quality_−ε1/ε2_at_633_nm": 1.0, "colour_CIELAB": {"L*": 87, "a*": 0, "b*": 0, "C*": 1}, "sunlight_absorbed_by_an_opaque_piece_percent": 23, "daylight_through_a_10_nm_film_percent": 28, "width_of_hyperbolic_range_eV": 0.0, "absorption_of_a_small_sphere_in_water_um2_per_um3": {"400 to 700 nm": 17, "700 to 1350 nm": 2.7}, "mean_interband_ε2_from_800_to_2500_nm": 52}, "ground_state": {"method": "r²SCAN", "program": "dft", "energy_above_hull_meV_per_atom": 47, "magnetic_order": "none"}, "notes_on_the_results": {"notes": ["The free electrons' plasma energy is 5.90 eV (6.3 along a, 5.4 along b and 6.0 along c). The plasmon is given for light polarised along a, where the crystal conducts best. That polarisation's ε₁ first rises through zero at 7.00 eV, but with an ε₂ of 3.2 that is too damped to count as a plasmon. With such a loss a zero counts only if its width is under a fifth of its energy, and this one's width is more than that energy. That polarisation has no plasmon up to 22 eV.", "For light polarised along a, the ε₂ of the transitions between bands is already over 1 at 0.3 eV, the lowest energy that is looked at, so no onset is given.", "At 633 nm, by axis, ε is −15 + 15i along a, −5.1 + 15i along b and −21 + 11i along c. Depending on the polarisation, it reflects 73% along a, 57% along b and 82% along c, a contrast of 25 points.", "The absorption of a small sphere of it in water has no strong, clear peak between 0.5 and 5 eV, but rises to 104 μm² per μm³ by 5 eV. The sphere's plasmon needs ε₁ near −3.5 and a small ε₂.", "From 7.00 eV to 7.08 eV, ε₁ is negative for one polarisation and positive for another. But to count as hyperbolic it has to be larger in size than ε₂ in both, and no such range is 0.05 eV wide. Within that stretch it comes nearest at 7.04 eV, where ε is 0.02 + 3.2i along a, −0.57 + 2.9i along b and −0.55 + 2.7i along c."]}, "run_times": {"this_property": ["r²SCAN single point with independent-particle optics (16 atoms, 224 k-points, 112-point k-mesh for the optics, 225 bands, k·p interpolation between the k-points): 5.6 min on 4 vCPUs (AMD EPYC)."]}}